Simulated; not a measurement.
{"formula": "BiCrTaO6", "space_group": "Cmm2", "property": "orbital make-up of the electronic states", "method": {"name": "r²SCAN+U (U = 1 eV on Cr), with Löwdin's projections of the states", "program": "our DFT code", "known_error": "In our tests on eleven compounds of Cr to Ni, VASP's U, which acts on other orbitals than our DFT code's, gave the d states 1 to 9 points more of the valence edge, in one made the lowest empty state another band's, and moved the d states' centre up by up to 0.4 eV and the anion's p down by up to 0.6 in the five where those were compared, while another choice of orbitals often changes a share by 10 to 60% of itself."}, "notes": ["Our DFT code projects the states on free atoms' orbitals, made orthogonal by Löwdin's method, and our own script averages over energy, so counts and shares are approximate.", "A shell's centre is the mean energy of the middle 80% of its filled states, over all its element's atoms, and its marks are the means around their 10% and 90% points. Its count includes its share of the bonds, so a formally empty shell has one too.", "What a shell has below the lowest energy that is counted, as in the 2s bands of N, O and F, is left out, so its count can be short.", "Energies are from the valence-band top, and states are counted down to −12 eV, or −17 for Bi 6s. A shell may have gaps between its marks, so its centre is a mean and needn't be a level. Weight in a distant band can pull a mark far out, and the centre too.", "The U lowers the filled states of the shell that it acts on and raises the empty ones, so these figures depend on its size.", "The shares of the highest filled and the lowest empty state are means over any states that are degenerate with them. Those within 0.3 eV can differ, since a flatter band nearby can outweigh that state.", "The rest of the states lies in shells that aren't named, such as most elements' outer s, or in no orbital, as between the atoms. Most metals' empty p shells aren't projected on, so their neighbours' counts and shares take in part of that weight.", "These states are calculated without spin–orbit coupling, which would split Bi 6p and Ta 5d.", "The remaining notes are on the crystal's structure and ground state.", "In our tests on oxides, the gap in r²SCAN with a U missed measured ones by 0.5 eV on average, and was about as often too wide as too narrow.", "r²SCAN+U can choose the wrong magnetic order, or give one to a crystal that really has none."], "caution": "The crystal's structure or ground state is in some doubt; see the notes after the results.", "values": {"filled_shells": {"Bi 6s": {"electrons_per_atom": 1.4, "centre_eV": -8.87, "lower_mark_eV": -10.5, "upper_mark_eV": -1.0}, "Bi 6p": {"electrons_per_atom": 1.1, "centre_eV": -5.31, "lower_mark_eV": -6.8, "upper_mark_eV": -2.7}, "Cr 3d": {"electrons_per_atom": 4.0, "centre_eV": -2.77, "lower_mark_eV": -5.6, "upper_mark_eV": -0.8}, "Ta 5d": {"electrons_per_atom": 2.3, "centre_eV": -4.92, "lower_mark_eV": -6.6, "upper_mark_eV": -2.4}, "O 2p": {"electrons_per_atom": 4.9, "centre_eV": -3.76, "lower_mark_eV": -6.1, "upper_mark_eV": -1.7}}, "shares_within_0.3_eV_of_the_valence_band_top_percent": {"O 2p": 57, "Bi 6s": 16, "Cr 3d": 15, "Ta 5d": 7, "Bi 6p": 2, "the rest": 3}, "shares_within_0.3_eV_of_the_conduction_band_bottom_percent": {"O 2p": 45, "Bi 6s": 27, "Ta 5d": 11, "Cr 3d": 9, "the rest": 9}, "shares_of_the_highest_filled_state_percent": {"O 2p": 60, "Bi 6s": 16, "Cr 3d": 13, "Ta 5d": 6, "Bi 6p": 1, "the rest": 3}, "shares_of_the_lowest_empty_state_percent": {"O 2p": 40, "Bi 6s": 27, "Cr 3d": 13, "Ta 5d": 11, "the rest": 9}}, "structure": {"cell": {"a": 6.702, "b": 6.844, "c": 9.562}, "sites": [["Bi", "2a", 0, 0, 0], ["Bi", "2b", 0, 0.5, 0.4881], ["Cr", "2a", 0, 0, 0.3296], ["Cr", "2b", 0, 0.5, 0.8193], ["Ta", "2a", 0, 0, 0.662], ["Ta", "2b", 0, 0.5, 0.1543], ["O", "4d", 0.1842, 0, 0.4915], ["O", "4d", 0.2078, 0, 0.7959], ["O", "4d", 0.2097, 0, 0.1836], ["O", "4e", 0, 0.2967, 0.3193], ["O", "4e", 0, 0.3011, 0.661], ["O", "4e", 0, 0.3279, 0.9924]], "relaxed_in": "r²SCAN+U (U = 1 eV on Cr)", "starting_structure": "a calculated one from the Alexandria database"}, "ground_state": {"method": "r²SCAN+U", "program": "our DFT code", "energy_above_hull_meV_per_atom": 124, "magnetic_order": "ferrimagnetic"}, "notes_on_the_results": {"notes": ["The remaining notes are on the crystal's structure and ground state.", "The crystal's relaxation began in space group P4_2nm with 18 atoms in the primitive cell, and didn't keep that symmetry.", "Its opposed Cr moments are equal, as in an antiferromagnet, and it counts as ferrimagnetic only because no symmetry relates their sites.", "Against the structure on which the magnetic orders were first compared, the lowest one's relaxation strains the crystal by up to 1.1% and shifts atoms by up to 0.15 Å.", "The electrons with a U may settle in several states, and this is the lowest that a search found in this cell."]}, "run_times": {"this_property": ["Our DFT code, r²SCAN+U single point with density of states (36 atoms, 75 k-points, 432-point k-mesh for the density of states, spin-polarised): 5.8 min on 16 vCPUs (AMD EPYC)."]}}